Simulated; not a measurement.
{"formula": "Yb2CoFeO6", "space_group": "C2/m", "property": "orbital make-up of the electronic states", "method": {"name": "r²SCAN+U (U = 2.3 eV on Co and 2.5 eV on Fe), with Löwdin's projections of the states", "program": "our DFT code", "known_error": "In our tests on eleven compounds of Cr to Ni, VASP's U, which acts on other orbitals than our DFT code's, gave the d states 1 to 9 points more of the valence edge, in one made the lowest empty state another band's, and moved the d states' centre up by up to 0.4 eV and the anion's p down by up to 0.6 in the five where those were compared, while another choice of orbitals often changes a share by 10 to 60% of itself."}, "notes": ["Our DFT code projects the states on free atoms' orbitals, made orthogonal by Löwdin's method, and our own script averages over energy, so counts and shares are approximate.", "A shell's centre is the mean energy of the middle 80% of its filled states, over all its element's atoms, and its marks are the means around their 10% and 90% points. Its count includes its share of the bonds, so a formally empty shell has one too.", "What a shell has below the lowest energy that is counted, as in the 2s bands of N, O and F, is left out, so its count can be short.", "Energies are from the valence-band top, and states are counted down to −12 eV. A shell may have gaps between its marks, so its centre is a mean and needn't be a level. Weight in a distant band can pull a mark far out, and the centre too.", "The U lowers the filled states of the shell that it acts on and raises the empty ones, so these figures depend on its size.", "The shares of the highest filled and the lowest empty state are means over any states that are degenerate with them. Those within 0.3 eV can differ, since a flatter band nearby can outweigh that state.", "The rest of the states lies in shells that aren't named, such as most elements' outer s, or in no orbital, as between the atoms. Most metals' empty p shells aren't projected on, so their neighbours' counts and shares take in part of that weight.", "The d shell of Yb is wide enough to take in part of the neighbours' states, so its weight in the filled states can be too high.", "These states are calculated without spin–orbit coupling, which would split Yb 4f, and could mix or swap the make-up of the band edges.", "The remaining notes are on the crystal's structure and ground state.", "r²SCAN binds trivalent Yb too weakly, by about 0.6 eV for each Yb atom beyond its usual error, and divalent YbCl₂ by 0.4, in our tests against measurement. It also puts Yb's filled 4f levels too high, which narrows the gap of a compound of divalent Yb or closes it.", "The ground state's two gaps alone don't show whether spin–orbit coupling has inverted the bands.", "Beside the open 4f shell of trivalent Ce, Eu or Yb, the gap in r²SCAN+U usually opens at the 4f levels, and was 4 to 8 times too narrow in our tests on five oxides.", "r²SCAN+U can choose the wrong magnetic order, or give one to a crystal that really has none.", "With a U, an order of the d orbitals can distort a crystal far more than it really does."], "caution": "The crystal's structure or ground state is in some doubt; see the notes after the results.", "structure": {"cell": {"a": 9.168, "b": 5.263, "c": 5.33, "beta": 124.34}, "sites": [["Yb", "4i", 0.2534, 0, 0.778], ["Co", "2a", 0, 0, 0], ["Fe", "2d", 0, 0.5, 0.5], ["O", "4i", 0.2447, 0, 0.3564], ["O", "8j", 0.0646, 0.2464, 0.8204]], "relaxed_in": "r²SCAN+U (U = 2.3 eV on Co and 2.5 eV on Fe)", "starting_structure": "a calculated one from the Alexandria database"}, "values": {"filled_shells": {"Yb 5d": {"electrons_per_atom": 1.1, "centre_eV": -3.63, "lower_mark_eV": -5.8, "upper_mark_eV": -1.2}, "Yb 4f": {"electrons_per_atom": 13.1, "centre_eV": -1.96, "lower_mark_eV": -3.0, "upper_mark_eV": -1.0}, "Co 3d": {"electrons_per_atom": 7.1, "centre_eV": -2.42, "lower_mark_eV": -5.0, "upper_mark_eV": -0.6}, "Fe 3d": {"electrons_per_atom": 5.7, "centre_eV": -5.77, "lower_mark_eV": -7.1, "upper_mark_eV": -1.8}, "O 2p": {"electrons_per_atom": 5.0, "centre_eV": -3.0, "lower_mark_eV": -5.5, "upper_mark_eV": -0.8}}, "shares_within_0.3_eV_of_the_valence_band_top_percent": {"O 2p": 65, "Co 3d": 15, "Fe 3d": 10, "Yb 4f": 7, "Yb 5d": 1, "the rest": 2}, "shares_within_0.3_eV_of_the_conduction_band_bottom_percent": {"Yb 4f": 89, "O 2p": 8, "Co 3d": 2, "Yb 5d": 1, "the rest": 1}, "shares_of_the_highest_filled_state_percent": {"O 2p": 79, "Fe 3d": 18, "the rest": 2}, "shares_of_the_lowest_empty_state_percent": {"Yb 4f": 92, "O 2p": 4, "Co 3d": 2, "Yb 5d": 1, "the rest": 1}, "other_spins_edge_below_the_valence_band_top_eV": 0.08, "other_spins_edge_above_the_conduction_band_bottom_eV": 2.31, "top_and_bottom_have_opposite_spins": true}, "ground_state": {"method": "r²SCAN+U", "program": "our DFT code", "energy_above_hull_meV_per_atom": 83, "magnetic_order": "ferromagnetic", "kind_of_order_is_decided_in_this_method": false}, "notes_on_the_results": {"notes": ["The remaining notes are on the crystal's structure and ground state.", "The crystal's relaxation began in space group R-3 with 10 atoms in the primitive cell, and didn't keep that symmetry.", "The electrons with a U may settle in several states, and this is the lowest that a search found in this cell."]}, "run_times": {"this_property": ["Our DFT code, r²SCAN+U single point with density of states (10 atoms, 448 k-points, 2,925-point k-mesh for the density of states, spin-polarised): 2.6 min on 16 vCPUs (Intel Xeon)."]}}